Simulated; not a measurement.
{"material": "amorphous Zn₅₉In₃₃Ga₈ oxide", "family": "amorphous oxide semiconductors", "design": {"base": "Zn", "second": "Ga", "second_percent": 8, "third": "In", "third_percent": 33, "fourth": null, "fourth_percent": 0}, "nominal_atomic_percent": {"Ga": 3.63, "In": 14.97, "O": 54.65, "Zn": 26.76}, "method": "One cell of this glass, which learned potentials quenched from the melt and DFT then relaxed. One cell's values scatter about the glass's. Springs kept the hot anions from pairing. So fast a quench leaves more disorder than a real glass has, and the composition may really crystallise or unmix. VASP then calculated the cells in r²SCAN+rVV10 at one k-point, without spin. A cell counts as relaxed if no force is over 0.15 eV/Å. A learned potential proposes how the ions follow a strain or a field, and directions in which it slides are pinned. That can leave one cell's modulus a fifth too high. The moduli are Voigt's averages, an upper bound. Neighbours are counted within 1.32 times the cation's usual distance to its three nearest anions, and their means are over the cations. The mean bond length averages each kind of bond's median. The formation energy is from the elements' crystals and molecules, whose runs had their own cutoff and k-meshes, with no correction. The electrons' responses are plain r²SCAN's. ε∞ is from our DFT code, by perturbation theory on a 3×3×3 mesh, with the cells as VASP had relaxed them. The ions' part of κ is VASP's, with Born charges from a finite field at one k-point. The spectrum is VASP's, of independent electrons on a 3×3×3 mesh, with the empty bands raised by HSE06's shift. Tauc's line is fitted where α is 30,000 to 200,000 per cm, and no gap is given where it ends well below the cells' lowest transitions. The index is at 633 nm, from our DFT code's ε∞, with that spectrum's dispersion.", "check_against_measurements": {"summary": "Against measurements on dense films and bulk glasses of oxides and oxynitrides, this method's mean error, and its root-mean-square error in a change, were: density 1% low and 5% (45 cases); Young's modulus 18% low and 21% (29 cases); index 1% high and 3% (34 cases); dielectric constant κ 3% low and 37% (76 cases); Tauc gap 13% low and 23% (31 cases, and 1 with no value). Over amorphous materials of all sorts, they were 1% high and 2% for 50 bond lengths, and 1% high and 13% for 53 coordination numbers. No formation energy or thermal conductivity was compared. Those cases had ε∞ from VASP's finite field at one k-point, so the index and κ with our DFT code's ε∞ haven't been compared with measurements.", "properties": {"density": {"bar": "met", "least_change_taken_as_resolved": "12%"}, "Young's modulus": {"bar": "missed, with an error in a change of 21% (23% among films), against a bar of 11% and 64% for predicting no change", "least_change_taken_as_resolved": "26%"}, "refractive index": {"bar": "missed, with an error in a change of 4.1% among films, against a bar of 3.5% and 19% for predicting no change", "least_change_taken_as_resolved": "7%"}, "dielectric constant κ": {"bar": "missed, with an error in a change of 37% (45% among films), against a bar of 15% and 90% for predicting no change", "least_change_taken_as_resolved": "57%"}, "mean bond length": {"bar": "missed, with an error in a change of 2.7% among films, against a bar of 2% and 22% for predicting no change", "least_change_taken_as_resolved": "4%"}, "mean coordination number": {"bar": "missed, with an error in a change of 13% (15% among films), against a bar of 10% and 69% for predicting no change", "least_change_taken_as_resolved": "17%"}}}, "atoms_in_the_cell": {"Ga": 4, "In": 14, "O": 53, "Zn": 26}, "density_g_per_cm3": 6.129, "youngs_modulus_gpa": 98.895, "mean_coordination": 4.614, "mean_bond_length_angstrom": 2.045, "formation_energy_ev_per_atom": -1.677, "static_dielectric_constant": 16.511, "refractive_index": 2.187, "bulk_modulus_gpa": 96.784, "shear_modulus_gpa": 37.187, "electronic_dielectric_constant": 4.433, "hse06_gap_between_levels_at_gamma_ev": 2.187, "failures": [], "structure_from_the_learned_potential": {"cubic_cell_side_angstrom": 10.681, "positions_angstrom": {"Ga": [[8.966, 9.182, 7.902], [1.287, 5.574, 1.052], [3.316, 3.825, 9.151], [7.614, 3.735, 5.266]], "In": [[6.519, 9.214, 0.819], [4.092, 9.737, 9.238], [1.944, 8.643, 3.267], [9.576, 5.423, 3.563], [4.435, 0.524, 2.022], [3.816, 7.271, 0.899], [4.982, 8.728, 3.933], [7.469, 3.116, 2.319], [9.033, 1.226, 10.51], [9.788, 0.136, 2.693], [3.83, 3.696, 1.79], [9.303, 4.847, 9.933], [0.976, 7.323, 9.122], [9.442, 8.036, 1.05]], "O": [[10.435, 6.403, 0.161], [6.526, 2.489, 4.219], [5.55, 2.456, 1.442], [9.079, 3.385, 4.141], [2.673, 2.105, 8.911], [3.179, 9.391, 1.672], [7.8, 3.921, 0.34], [3.633, 10.368, 4.26], [8.261, 5.541, 5.546], [0.85, 9.016, 4.959], [7.96, 2.904, 6.963], [5.893, 4.409, 6.024], [3.638, 4.384, 3.706], [6.356, 0.183, 6.113], [5.09, 8.126, 10.104], [7.533, 7.293, 0.408], [8.506, 9.952, 0.924], [2.379, 3.918, 0.196], [4.923, 5.388, 0.993], [2.362, 6.423, 10.345], [2.855, 4.817, 7.695], [7.424, 5.052, 3.056], [6.575, 8.081, 5.095], [1.402, 0.072, 6.977], [8.986, 1.794, 1.805], [2.145, 9.283, 9.627], [2.216, 6.713, 2.304], [4.165, 9.719, 7.193], [3.326, 7.623, 4.696], [2.857, 1.803, 2.184], [0.356, 9.298, 1.933], [5.191, 3.585, 9.234], [3.412, 2.087, 5.607], [8.793, 10.329, 4.442], [0.554, 2.955, 6.522], [7.389, 1.333, 9.313], [1.916, 7.503, 7.243], [10.475, 5.651, 8.197], [0.751, 5.65, 5.075], [0.433, 0.676, 10.484], [9.2, 7.435, 3.103], [0.283, 4.589, 2.209], [7.238, 8.966, 8.378], [10.111, 2.929, 9.496], [6.13, 10.315, 2.833], [7.58, 5.512, 8.705], [9.362, 0.291, 7.384], [0.549, 1.037, 4.078], [5.465, 7.805, 2.161], [10.179, 8.83, 9.229], [9.3, 7.991, 6.491], [5.148, 0.12, 0.004], [5.422, 6.993, 7.395]], "Zn": [[6.655, 6.308, 1.955], [9.738, 2.462, 7.639], [7.068, 0.591, 4.328], [0.742, 10.406, 8.732], [4.485, 0.542, 5.923], [2.136, 1.883, 7.085], [2.496, 5.836, 4.108], [0.416, 7.378, 5.869], [1.067, 4.817, 6.897], [0.028, 2.753, 4.678], [6.232, 4.791, 10.453], [1.245, 2.41, 10.308], [4.698, 3.395, 4.926], [2.469, 9.181, 6.258], [2.452, 1.347, 4.023], [1.629, 10.064, 0.661], [6.517, 4.016, 7.831], [7.435, 0.99, 7.439], [8.881, 6.134, 7.216], [6.365, 6.274, 5.777], [6.013, 8.929, 6.85], [5.865, 1.939, 10.254], [6.591, 7.238, 9.117], [8.472, 8.374, 4.622], [10.526, 10.606, 5.673], [3.617, 6.555, 7.33]]}}, "structure_relaxed_by_dft": {"cubic_cell_side_angstrom": 10.631, "positions_angstrom": {"Ga": [[8.927, 9.118, 7.964], [1.063, 5.267, 1.407], [3.326, 4.426, 8.819], [7.378, 3.557, 5.186]], "In": [[6.558, 9.105, 0.723], [4.075, 9.444, 9.161], [1.955, 8.577, 3.249], [9.281, 5.467, 3.804], [4.564, 0.515, 1.945], [3.826, 7.027, 0.823], [4.984, 8.617, 3.815], [7.492, 3.07, 2.347], [9.031, 1.191, 10.357], [9.845, 0.222, 2.635], [3.717, 3.57, 1.933], [9.239, 4.867, 9.832], [1.166, 7.148, 9.087], [9.531, 8.033, 0.929]], "O": [[10.577, 6.229, 0.239], [6.423, 2.302, 4.063], [5.514, 2.476, 1.295], [8.907, 3.26, 4.153], [2.491, 2.779, 8.789], [3.268, 9.289, 1.749], [7.827, 4.168, 0.524], [3.646, 10.184, 4.437], [8.179, 5.431, 5.618], [0.923, 9.138, 4.914], [7.835, 2.851, 6.91], [5.788, 4.363, 5.955], [3.129, 4.132, 3.827], [6.46, 0.112, 6.068], [5.13, 7.942, 10.067], [7.649, 7.232, 0.353], [8.519, 9.939, 0.809], [2.048, 3.929, 0.647], [4.8, 5.215, 1.188], [2.883, 6.049, 9.662], [3.014, 4.899, 6.973], [7.209, 5.005, 3.19], [6.581, 8.039, 4.994], [1.372, 0.187, 7.073], [9.059, 1.853, 1.683], [2.156, 9.032, 9.761], [2.131, 6.656, 2.122], [4.218, 9.771, 7.187], [3.369, 7.367, 4.615], [2.889, 1.608, 2.192], [0.406, 9.269, 1.907], [5.114, 3.729, 9.096], [3.385, 2.008, 5.71], [8.867, 10.317, 4.391], [0.493, 3.012, 6.246], [7.303, 1.447, 9.293], [1.941, 7.732, 7.202], [10.549, 5.62, 8.151], [0.563, 5.88, 5.073], [0.57, 0.726, 10.408], [9.073, 7.398, 2.989], [0.2, 4.48, 2.788], [7.184, 8.933, 8.439], [9.974, 2.932, 9.36], [6.181, 10.184, 2.749], [7.65, 5.528, 8.566], [9.344, 0.276, 7.493], [0.591, 1.136, 4.026], [5.49, 7.687, 2.063], [10.174, 8.61, 9.262], [9.22, 8.019, 6.468], [5.063, 0.051, 10.53], [5.398, 6.999, 7.26]], "Zn": [[6.832, 6.292, 1.917], [9.683, 2.594, 7.437], [7.126, 0.535, 4.254], [0.769, 10.224, 8.777], [4.664, 0.655, 5.901], [2.018, 2.017, 7.105], [2.243, 5.781, 4.038], [0.44, 7.585, 5.94], [1.036, 4.823, 6.692], [0.179, 3.017, 4.182], [6.055, 4.458, 0.01], [1.19, 2.572, 10.199], [4.025, 3.833, 5.494], [2.519, 9.457, 6.185], [2.519, 1.28, 4.081], [1.767, 10.133, 0.748], [6.528, 4.081, 7.782], [7.419, 0.964, 7.459], [8.948, 6.158, 7.159], [6.36, 6.225, 5.679], [6.054, 8.879, 6.79], [5.633, 1.885, 10.033], [6.565, 7.101, 9.013], [8.461, 8.409, 4.535], [10.489, 0.11, 5.663], [3.584, 6.808, 6.671]]}}, "run_times": ["r²SCAN response to a field in our DFT code, 4 runs (97 to 104 atoms): 27 to 40 s each on one H100."]}